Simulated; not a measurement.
{"material": "amorphous SiO₂/largely crystalline HfO₂ with an oxide layer of In, at 10.9×10¹⁴ cations/cm²", "family": "thinner and thicker dipole layers between amorphous silica and largely crystalline hafnia", "design": {"dopant": "In", "codopant": null, "share": 50, "cations": 12}, "added_cations_1e14_per_cm2": {"In": 10.88}, "method": "Learned potentials made this structure. NEP89 quenched the two films, and PET-MAD relaxed them, and then, with every mass set to 25 u, melted the middle of the stack at 5000 K, held it at 3200 K for 4.5 ps, cooled it to 1400 K in 9 ps and then to 100 K, and relaxed it. r²SCAN at 500 eV (PAW, Γ point, dipole correction) then relaxed it for up to 12 steps, towards 0.12 eV/Å. Atoms tagged 0 stayed where the potentials put them, and those tagged 2 moved as one body. The undoped stacks' and crystalline oxides' values were calculated beforehand in the DFT code, with the same PAW files. A threshold shift is the vacuum step of a blank, which is the same stack with a layer of HfO₂, less this stack's. The blank's layer has as many cations as this one. What HSE06 adds to the blank is taken from a blank with eight. No cell was tested for whether bonds still join the silica to the hafnia.", "check_against_measurements": "At this dose the method failed its check. With La, Al and Y, mean shifts from the blank were 0.37 V off, where predicting no shift gives 0.29, though the three came out in the measured order. From the stack with no layer, which wasn't the check's zero, they were 0.20 V off. The measured values were interpolated or scaled from other doses, and the other elements and quantities are unchecked at this one. No measured shift was compared for In.", "limits": "There is no silicon channel, gate metal or fixed charge, and the layer was put at the interface by hand. The potentials have no explicit long-range electrostatics. PET-MAD's energies favour large dipoles more than r²SCAN's do, so it probably exaggerates differences between layers. The slab's free faces can set its gap. The melt's height is fixed by an assumed volume for each oxide, which the added thickness mostly repeats.", "note": "This is one small glass. Its step scatters from glass to glass by 0.6 to 1.2 V, depending on the layer, so only the mean of many is a prediction. A state's shares are as the DFT code divides it among the atoms, and another division would give other shares.", "zero_of_the_shifts": "The blank only adds HfO₂ to HfO₂, which should shift nothing, yet its vacuum step lies 0.41 ± 0.05 V from that of the stack with no layer, for an unknown cause. So the zero of these shifts is unsure by about that much, and those from the blank were mostly more negative than the measured ones. This layer's mean shift is negative from the blank and positive from the stack with no layer, so the calculation doesn't show which way it moves a threshold.", "threshold_shift_of_all_cells_V": {"mean": -0.212, "standard_error": 0.07, "cells": 126, "mean_from_the_stack_with_no_layer": 0.197}, "r2SCAN": {"vacuum_step_hafnia_less_silica_eV": 0.3, "slab_gap_eV": 1.796, "highest_filled_state_shares": {"O": 0.95, "Si": 0.0, "Hf": 0.04, "In": 0.0}, "lowest_empty_state_shares": {"O": 0.56, "Si": 0.07, "Hf": 0.01, "In": 0.37}, "threshold_shift_V": -1.536, "largest_force_left_eV_per_angstrom": 0.105, "dopants": {"In": {"effective_coordination_number": 4.52, "oxygen_bond_angstrom": 2.116, "share_of_its_oxygens_on_Si": 0.51, "share_of_its_oxygens_on_Hf": 0.46}}, "Si_O_Si_bridges": 37, "oxygens_on_one_Si": 21, "O_O_bonds": 0}, "structure_from_the_learned_potentials": {"cell_angstrom": [10.5, 10.5, 30.0], "elements": "O Si O O Si Si O O O O O Si O Si O Si O O Si O O O O Si Si O Si O Si O Si O O O Si Si O O Si O O O Si O Si O Si Si Si O O O Si Si O O O Si O O O O O O O Si O O O O O O O O O Hf Hf O O O O O O O O Hf O O O O O O O Hf O O O O O O Hf Hf O O O O Hf O Hf Hf O O O Hf Hf O O O O Hf O O O Hf O Hf O O O Hf Hf Hf O Hf O Hf O Hf Hf Hf Hf O O Hf O O O O In In In In O O O O O In In In O O In O In O O O In O O In In O", "tags": "100000110010011000101101101111001010101110010001001100001110001000001010212211122222122112221212211112211111122111121221112122222222221111221111111111111111111111111111111111", "positions_angstrom": [[8.355, 9.488, 9.482], [5.124, 1.172, 6.07], [5.323, 3.706, 8.408], [8.865, 1.651, 5.773], [7.66, 2.62, 6.292], [10.136, 1.412, 6.743], [5.21, 1.843, 17.726], [3.874, 0.465, 10.139], [8.237, 4.099, 6.04], [4.528, 6.225, 8.414], [0.168, 10.079, 15.518], [8.641, 9.618, 7.9], [7.549, 8.554, 5.048], [0.966, 2.528, 11.933], [2.281, 3.45, 11.892], [0.167, 6.698, 8.434], [8.772, 8.165, 7.198], [3.753, 8.69, 8.875], [2.913, 10.026, 9.265], [9.89, 0.076, 7.621], [0.97, 5.44, 14.243], [4.733, 0.925, 12.552], [0.75, 8.021, 7.638], [8.81, 8.069, 12.757], [1.338, 10.093, 16.614], [2.434, 0.303, 7.934], [7.16, 8.816, 10.368], [7.84, 7.881, 11.491], [2.901, 4.858, 11.377], [3.31, 4.509, 9.845], [5.025, 7.752, 8.459], [9.002, 6.321, 5.23], [6.038, 1.836, 10.172], [10.246, 2.674, 7.772], [4.36, 3.248, 17.585], [6.013, 2.256, 8.605], [9.374, 6.494, 12.964], [3.163, 4.462, 7.011], [10.146, 2.96, 9.321], [9.281, 4.132, 9.848], [6.207, 9.907, 11.044], [3.552, 1.296, 5.69], [1.809, 5.321, 6.708], [2.854, 10.163, 15.9], [9.44, 5.14, 6.258], [1.423, 5.681, 8.261], [2.34, 0.419, 6.324], [9.89, 5.874, 14.491], [8.935, 7.883, 5.589], [7.305, 10.165, 7.175], [10.214, 3.448, 12.449], [3.284, 3.324, 18.912], [4.047, 4.688, 8.403], [1.264, 8.144, 6.089], [5.156, 1.198, 7.708], [0.493, 4.634, 5.988], [6.257, 7.834, 9.478], [5.196, 0.687, 11.04], [0.58, 2.16, 10.306], [9.471, 5.82, 7.735], [0.996, 1.225, 5.918], [10.416, 8.448, 5.185], [8.794, 4.748, 14.758], [2.024, 6.709, 5.842], [6.22, 2.295, 5.58], [6.49, 9.203, 6.127], [7.465, 2.416, 7.896], [5.609, 8.139, 6.983], [10.32, 7.002, 9.98], [2.268, 9.375, 5.802], [1.63, 5.965, 11.471], [5.518, 10.246, 5.393], [4.498, 5.011, 24.902], [3.027, 6.781, 19.095], [6.983, 10.26, 23.134], [8.458, 3.261, 24.521], [9.429, 6.791, 20.803], [5.304, 8.448, 17.366], [7.823, 9.158, 16.87], [1.733, 3.257, 23.135], [4.501, 8.509, 24.898], [6.98, 3.262, 23.138], [9.705, 3.269, 22.934], [4.501, 1.51, 24.899], [3.102, 8.515, 21.053], [5.868, 5.011, 23.429], [4.458, 10.262, 22.942], [3.221, 6.112, 15.784], [5.813, 6.866, 19.281], [1.733, 6.757, 23.137], [2.058, 1.505, 24.949], [9.753, 1.512, 24.887], [8.529, 2.829, 18.894], [0.62, 5.008, 23.42], [0.421, 1.592, 21.271], [7.312, 8.512, 24.95], [2.058, 5.005, 24.95], [8.353, 1.53, 21.103], [3.143, 4.986, 20.908], [5.592, 5.113, 21.35], [1.73, 1.403, 19.609], [0.623, 8.506, 23.418], [4.454, 6.763, 22.943], [5.564, 8.522, 21.348], [8.418, 6.832, 18.558], [0.542, 10.237, 19.658], [7.584, 10.31, 15.319], [0.255, 2.913, 15.743], [7.138, 8.622, 18.65], [0.623, 1.507, 23.417], [7.314, 1.51, 24.948], [0.464, 6.846, 19.453], [10.224, 8.818, 12.36], [9.41, 10.202, 20.821], [4.397, 3.34, 20.855], [2.058, 8.508, 24.949], [5.784, 10.225, 19.244], [6.982, 6.76, 23.139], [1.736, 10.258, 23.132], [1.655, 5.036, 19.522], [0.406, 4.954, 21.204], [8.441, 4.994, 20.662], [9.751, 5.013, 24.894], [9.575, 3.209, 20.742], [9.753, 8.509, 24.89], [8.459, 6.759, 24.522], [4.453, 3.266, 22.944], [9.706, 6.761, 22.933], [7.311, 5.01, 24.952], [3.204, 3.256, 24.528], [8.459, 10.259, 24.519], [5.87, 1.51, 23.427], [9.709, 10.261, 22.933], [3.205, 10.256, 24.525], [0.324, 8.455, 21.326], [6.958, 1.472, 19.586], [5.675, 1.387, 21.274], [4.419, 6.802, 20.832], [3.205, 6.756, 24.528], [5.871, 8.511, 23.427], [4.403, 10.19, 20.808], [5.247, 4.668, 17.624], [1.155, 0.962, 17.539], [1.706, 8.55, 19.65], [5.582, 10.398, 15.239], [1.622, 9.608, 10.1], [6.036, 3.29, 19.693], [8.293, 10.43, 19.1], [1.427, 8.102, 11.344], [10.229, 7.019, 17.411], [9.821, 2.119, 17.42], [1.809, 4.312, 15.94], [3.442, 3.16, 16.27], [3.085, 10.216, 19.072], [3.934, 5.504, 12.409], [8.302, 8.44, 20.643], [1.0, 5.291, 17.558], [9.101, 2.781, 14.475], [2.888, 6.571, 13.866], [6.909, 5.1, 19.243], [2.747, 8.52, 13.092], [3.206, 1.555, 20.932], [10.402, 10.479, 13.581], [9.829, 7.13, 15.454], [4.382, 6.629, 17.432], [0.633, 3.161, 19.276], [8.147, 8.847, 13.956], [8.607, 0.966, 13.651], [10.088, 5.316, 11.346], [1.202, 8.702, 17.515], [1.27, 1.19, 12.731], [3.91, 10.192, 13.968], [4.553, 10.387, 17.273], [8.243, 1.554, 16.157]]}, "structure_after_r2SCAN": {"cell_angstrom": [10.5, 10.5, 30.0], "elements": "O Si O O Si Si O O O O O Si O Si O Si O O Si O O O O Si Si O Si O Si O Si O O O Si Si O O Si O O O Si O Si O Si Si Si O O O Si Si O O O Si O O O O O O O Si O O O O O O O O O Hf Hf O O O O O O O O Hf O O O O O O O Hf O O O O O O Hf Hf O O O O Hf O Hf Hf O O O Hf Hf O O O O Hf O O O Hf O Hf O O O Hf Hf Hf O Hf O Hf O Hf Hf Hf Hf O O Hf O O O O In In In In O O O O O In In In O O In O In O O O In O O In In O", "tags": "100000110010011000101101101111001010101110010001001100001110001000001010212211122222122112221212211112211111122111121221112122222222221111221111111111111111111111111111111111", "positions_angstrom": [[8.351, 9.507, 9.476], [5.124, 1.172, 6.07], [5.323, 3.706, 8.408], [8.865, 1.651, 5.773], [7.66, 2.62, 6.292], [10.136, 1.412, 6.743], [5.374, 1.74, 17.582], [3.901, 0.466, 10.123], [8.237, 4.099, 6.04], [4.528, 6.225, 8.414], [0.318, 10.0, 15.402], [8.641, 9.618, 7.9], [7.549, 8.554, 5.048], [1.18, 2.545, 11.907], [2.478, 3.488, 11.986], [0.167, 6.698, 8.434], [8.772, 8.165, 7.198], [3.753, 8.69, 8.875], [2.92, 10.03, 9.268], [9.89, 0.076, 7.621], [1.102, 5.448, 14.141], [4.768, 0.988, 12.524], [0.75, 8.021, 7.638], [8.89, 8.056, 12.711], [1.471, 10.007, 16.514], [2.434, 0.303, 7.934], [7.174, 8.811, 10.372], [7.895, 7.875, 11.456], [3.005, 4.893, 11.369], [3.314, 4.477, 9.827], [5.025, 7.752, 8.459], [9.002, 6.321, 5.23], [6.064, 1.829, 10.16], [10.246, 2.674, 7.772], [4.52, 3.138, 17.428], [6.013, 2.256, 8.605], [9.455, 6.484, 12.914], [3.163, 4.462, 7.011], [10.302, 2.989, 9.318], [9.384, 4.113, 9.849], [6.219, 9.901, 11.048], [3.552, 1.296, 5.69], [1.809, 5.321, 6.708], [2.99, 10.086, 15.815], [9.44, 5.14, 6.258], [1.423, 5.681, 8.261], [2.34, 0.419, 6.324], [10.026, 5.864, 14.427], [8.935, 7.883, 5.589], [7.305, 10.165, 7.175], [10.375, 3.398, 12.388], [3.46, 3.224, 18.761], [4.047, 4.688, 8.403], [1.264, 8.144, 6.089], [5.156, 1.198, 7.708], [0.493, 4.634, 5.988], [6.259, 7.842, 9.474], [5.222, 0.691, 11.027], [0.87, 2.282, 10.232], [9.471, 5.82, 7.735], [0.996, 1.225, 5.918], [10.416, 8.448, 5.185], [8.947, 4.723, 14.693], [2.024, 6.709, 5.842], [6.22, 2.295, 5.58], [6.49, 9.203, 6.127], [7.465, 2.416, 7.896], [5.609, 8.139, 6.983], [10.347, 6.995, 9.977], [2.268, 9.375, 5.802], [1.708, 5.954, 11.404], [5.518, 10.246, 5.393], [4.691, 4.912, 24.778], [3.21, 6.679, 18.97], [7.176, 10.161, 23.011], [8.651, 3.161, 24.398], [9.619, 6.701, 20.71], [5.472, 8.346, 17.263], [7.96, 9.144, 16.77], [1.926, 3.158, 23.012], [4.694, 8.41, 24.775], [7.173, 3.162, 23.015], [9.898, 3.17, 22.81], [4.694, 1.411, 24.776], [3.297, 8.419, 20.926], [6.061, 4.912, 23.305], [4.651, 10.163, 22.818], [3.416, 6.003, 15.679], [6.008, 6.739, 19.147], [1.926, 6.658, 23.014], [2.251, 1.406, 24.826], [9.946, 1.413, 24.764], [8.695, 2.784, 18.773], [0.812, 4.908, 23.297], [0.615, 1.506, 21.14], [7.505, 8.412, 24.826], [2.25, 4.906, 24.827], [8.549, 1.452, 20.981], [3.332, 4.875, 20.764], [5.783, 5.013, 21.219], [1.921, 1.311, 19.494], [0.816, 8.407, 23.295], [4.647, 6.663, 22.82], [5.765, 8.419, 21.204], [8.575, 6.733, 18.405], [0.751, 10.138, 19.554], [7.694, 10.284, 15.238], [0.418, 2.835, 15.596], [7.319, 8.527, 18.538], [0.816, 1.407, 23.294], [7.506, 1.41, 24.825], [0.642, 6.74, 19.335], [10.292, 8.815, 12.314], [9.614, 10.118, 20.703], [4.587, 3.243, 20.731], [2.251, 8.409, 24.826], [5.982, 10.135, 19.124], [7.175, 6.661, 23.016], [1.928, 10.159, 23.009], [1.844, 4.934, 19.395], [0.609, 4.849, 21.078], [8.637, 4.91, 20.542], [9.944, 4.913, 24.771], [9.767, 3.126, 20.639], [9.946, 8.41, 24.766], [8.652, 6.659, 24.399], [4.646, 3.166, 22.82], [9.899, 6.662, 22.81], [7.504, 4.911, 24.828], [3.396, 3.157, 24.404], [8.652, 10.16, 24.396], [6.063, 1.41, 23.304], [9.902, 10.162, 22.81], [3.398, 10.157, 24.402], [0.513, 8.349, 21.199], [7.154, 1.387, 19.478], [5.873, 1.284, 21.145], [4.624, 6.696, 20.713], [3.398, 6.657, 24.404], [6.064, 8.412, 23.304], [4.602, 10.087, 20.696], [5.42, 4.542, 17.456], [1.302, 0.874, 17.428], [1.896, 8.443, 19.539], [5.695, 10.347, 15.134], [1.626, 9.615, 10.092], [6.214, 3.195, 19.556], [8.502, 10.353, 18.987], [1.495, 8.086, 11.328], [10.399, 6.921, 17.318], [10.009, 2.062, 17.32], [1.984, 4.224, 15.802], [3.6, 3.035, 16.106], [3.275, 10.116, 18.942], [4.059, 5.626, 12.307], [8.502, 8.344, 20.492], [1.164, 5.193, 17.419], [9.2, 2.751, 14.414], [3.024, 6.618, 13.836], [7.135, 4.978, 19.08], [2.834, 8.537, 13.027], [3.403, 1.46, 20.797], [10.55, 10.504, 13.497], [9.965, 7.122, 15.376], [4.589, 6.506, 17.332], [0.805, 3.062, 19.134], [8.2, 8.806, 13.902], [8.739, 0.943, 13.541], [10.185, 5.286, 11.356], [1.355, 8.616, 17.4], [1.468, 1.163, 12.635], [3.975, 10.245, 13.933], [4.713, 10.277, 17.201], [8.397, 1.522, 16.062]]}, "run_times": ["melt and quench of 2 cells with the learned potential PET-MAD, 64 runs (174 atoms): 3,226 to 5,689 s each on 4 vCPUs (AMD EPYC, Intel Xeon).", "r²SCAN relaxation, 127 runs (174 atoms): 132 to 1,174 s each on 16 vCPUs (AMD EPYC, Intel Xeon).", "HSE06 single point, 4 runs (174 atoms): 539 to 1,012 s each on 16 vCPUs (AMD EPYC, Intel Xeon)."]}